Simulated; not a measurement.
{"formula": "Mg2NiO4", "space_group": "Imma", "property": "Raman spectrum", "method": {"name": "harmonic modes at Γ, from force constants and Born charges by perturbation theory in r²SCAN+U, and Raman tensors by perturbation theory in r²SCAN, with Placzek's formula for a powder's areas at 532 nm and 300 K, off resonance", "program": "The DFT code, with our own scripts for the modes, their symmetries and their areas", "known_error": "In our tests on 40 insulators, half of 110 measured Raman lines were met within 1.4%, and nine in ten within 7%; the line of largest area was the one that is measured strongest in 8 of 10 crystals (whose spectra we took from memory), and no efficiency was set against a measured one."}, "notes": ["Strongest means of largest area. Widths aren't calculated, and a narrow line may stand taller.", "Only a few kinds of bond are examined in naming a mode's motion, so it may also stretch others.", "The remaining notes are on the crystal's structure and ground state.", "In a compound of low-spin Fe, Co or Ni without moments, the gap in r²SCAN+U can be too wide as well as too narrow."], "caution": "Some of these results are doubtful; see the notes after them.", "structure": {"cell": {"a": 5.778, "b": 5.806, "c": 8.367}, "sites": [["Mg", "4a", 0, 0, 0], ["Mg", "4e", 0, 0.25, 0.6069], ["Ni", "4c", 0.25, 0.25, 0.25], ["O", "8h", 0, 0.0339, 0.2494], ["O", "8i", 0.2349, 0.25, 0.0271]], "relaxed_in": "r²SCAN+U (U = 2.4 eV on Ni)", "starting_structure": "a guess, made by putting other elements into another crystal's structure, and relaxing or resizing it with learned potentials"}, "values": {"lines_allowed_by_symmetry": 15, "strongest_line_cm-1": 602, "strongest_line_percent_of_area": 36, "strongest_line_efficiency_1e-9_per_cm_per_sr": 1400, "total_efficiency_1e-9_per_cm_per_sr": 3800, "lines": [{"frequency_cm-1": 264, "symmetry": "B3g", "area_percent_of_strongest": "<1", "kinetic_energy_and_motion": "Mg 82%, O 18%"}, {"frequency_cm-1": 284, "symmetry": "Ag", "area_percent_of_strongest": 38, "kinetic_energy_and_motion": "Mg 64%, O 36%"}, {"frequency_cm-1": 287, "symmetry": "B2g", "area_percent_of_strongest": 7, "kinetic_energy_and_motion": "Mg 64%, O 36%"}, {"frequency_cm-1": 355, "symmetry": "B3g", "area_percent_of_strongest": 9, "kinetic_energy_and_motion": "O 97%"}, {"frequency_cm-1": 357, "symmetry": "B1g", "area_percent_of_strongest": "<1", "kinetic_energy_and_motion": "O 100%; stretches Mg–O"}, {"frequency_cm-1": 422, "symmetry": "Ag", "area_percent_of_strongest": 22, "kinetic_energy_and_motion": "O 85%"}, {"frequency_cm-1": 439, "symmetry": "B2g", "area_percent_of_strongest": "<1", "kinetic_energy_and_motion": "O 99%; stretches Ni–O"}, {"frequency_cm-1": 445, "symmetry": "B1g", "area_percent_of_strongest": 61, "kinetic_energy_and_motion": "O 100%; stretches Ni–O"}, {"frequency_cm-1": 497, "symmetry": "B3g", "area_percent_of_strongest": "<1", "kinetic_energy_and_motion": "O 87%; stretches Mg–O"}, {"frequency_cm-1": 535, "symmetry": "B2g", "area_percent_of_strongest": 7, "kinetic_energy_and_motion": "O 88%; stretches Ni–O"}, {"frequency_cm-1": 548, "symmetry": "Ag", "area_percent_of_strongest": 16, "kinetic_energy_and_motion": "O 92%"}, {"frequency_cm-1": 560, "symmetry": "B3g", "area_percent_of_strongest": 3, "kinetic_energy_and_motion": "O 98%; stretches Mg–O"}, {"frequency_cm-1": 602, "symmetry": "Ag", "area_percent_of_strongest": 100, "kinetic_energy_and_motion": "O 94%; stretches Mg–O and Ni–O"}, {"frequency_cm-1": 680, "symmetry": "B2g", "area_percent_of_strongest": "<1", "kinetic_energy_and_motion": "O 77%, Mg 23%; stretches Mg–O"}, {"frequency_cm-1": 706, "symmetry": "Ag", "area_percent_of_strongest": 16, "kinetic_energy_and_motion": "O 94%; stretches Mg–O"}], "optical_modes_by_where_symmetry_allows_them": {"Raman": "5Ag + 2B1g + 4B2g + 4B3g", "infrared": "8B1u + 6B2u + 6B3u", "neither Raman nor infrared": "4Au"}, "mean_electronic_permittivity": 5.4}, "ground_state": {"method": "r²SCAN+U", "program": "dft", "energy_above_hull_meV_per_atom": 95, "magnetic_order": "none"}, "notes_on_the_results": {"notes": ["In the vibration at 602 cm⁻¹, with the largest move of an atom taken as 0.1 Å, the first-order changes of length include +0.02 to +0.06 Å for Ni–O (1.87 to 1.91 Å long, and changing most at 1.91) and −0.11 to +0.04 Å for Mg–O (1.90 to 2.10 Å long, and changing most at 2.04).", "For the three strongest lines, the sites with at least 15% of the kinetic energy are: O1 (79%) and O2 (15%) in the Ag line at 602 cm⁻¹; O1 (99%) in the B1g line at 445 cm⁻¹; Mg2 (64%) and O1 (23%) in the Ag line at 284 cm⁻¹. An element's sites are numbered in the structure's order.", "With a least direct gap of only 0.91 eV in r²SCAN, the Raman strengths are rough, and in our test a gap of 1.2 eV gave ZnO the wrong strongest line. They grow fast as a gap narrows, so any error in the gap shows in them, and a laser of 2.33 eV that is near the real gap, or above it, gives other strengths, by resonance.", "A separate calculation of its harmonic spectrum, by frozen waves, found no imaginary mode at its own wavevectors."]}, "run_times": {"this_property": ["r²SCAN+U DFPT Γ-point phonons, permittivity and Born charges with their ground state (14 atoms, 180 k-points, 720-point k-mesh for the field's response in a reduced basis): 17 min on 16 vCPUs (AMD EPYC).", "r²SCAN DFPT Raman tensors and χ⁽²⁾ with their ground state (14 atoms, 4×4×4 k-mesh, 6×6×6 k-mesh for the density and further k-points of its own for the field's response): 56 s on 16 vCPUs (AMD EPYC).", "r²SCAN single point, 2 runs (14 atoms): 9 s (72 k-points) and 20 s (300 k-points) on 4 vCPUs (Intel Xeon).", "r²SCAN single point with band energies (14 atoms, 300 k-points, bands at 154 k-points): 8 s on 16 vCPUs (AMD EPYC).", "r²SCAN single point with band energies, 2 runs (14 atoms, 300 k-points): 17 s (bands at 18 k-points) and 22 s (bands at 15 k-points) on 4 vCPUs (Intel Xeon).", "Together these used 4.9 vCPU-hours."]}}